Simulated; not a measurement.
{"formula": "Hf6PdC4", "space_group": "Cmcm", "property": "electric field gradients and quadrupole couplings", "method": {"name": "r²SCAN", "program": "our DFT code", "known_error": "In our tests on 74 crystals, 83 quadrupole couplings of various elements lay typically 10% from the measured ones, and within 25% four times in five, though small ones can be far off."}, "notes": ["The gradients are for atoms at rest. Vzz is the tensor's principal value of largest size. A coupling is the size of eQVzz/h, for the isotope's tabulated quadrupole moment Q (Stone, IAEA, INDC(NDS)-0833, 2021). A site's number counts its element's sites in the structure's order.", "Spin–orbit coupling is left out, which can move the gradients at and beside Hf. In our tests it moved some heavy elements' by next to nothing, and Bi's in Bi₂Se₃ by over half.", "The gradient at Pd is what is left of large parts that cancel. In our repeats of gradients over 0.3 × 10²¹ V/m² that passed our other checks, our DFT code's and VASP's sizes differed by over a quarter at 3 of 36 sites of Pd and 12 of 55 of Pt."], "caution": "Some of these results are doubtful; see the notes after them.", "structure": {"cell": {"a": 3.317, "b": 11.041, "c": 17.488}, "sites": [["Hf", "4a", 0, 0, 0], ["Hf", "4c", 0, 0.1532, 0.25], ["Hf", "8f", 0, 0.2757, 0.5779], ["Hf", "8f", 0, 0.4601, 0.1509], ["Pd", "4c", 0, 0.8369, 0.25], ["C", "8f", 0, 0.0899, 0.1215], ["C", "8f", 0, 0.3612, 0.0395]], "relaxed_in": "r²SCAN", "starting_structure": "a guess, made by putting other elements into another crystal's structure, and relaxing or resizing it with learned potentials"}, "values": {"sites": {"Hf1": {"Vzz_1e21_V_per_m2": -6.1, "asymmetry": 0.5, "Vzz_axis": "at 17° to its shortest bond (to C)", "isotope": "177Hf", "quadrupole_coupling_size_MHz": 497, "highest_NQR_line_MHz": 104}, "Hf2": {"Vzz_1e21_V_per_m2": -22.2, "asymmetry": 0.34, "Vzz_axis": "along c", "isotope": "177Hf", "quadrupole_coupling_size_MHz": 1808, "highest_NQR_line_MHz": 383}, "Hf3": {"Vzz_1e21_V_per_m2": 12.2, "asymmetry": 0.06, "Vzz_axis": "towards a neighbouring C", "isotope": "177Hf", "quadrupole_coupling_size_MHz": 997, "highest_NQR_line_MHz": 214}, "Hf4": {"Vzz_1e21_V_per_m2": 2.73, "asymmetry": 0.73, "Vzz_axis": "at 35° to its shortest bond (to C)", "isotope": "177Hf", "quadrupole_coupling_size_MHz": 222, "highest_NQR_line_MHz": 45.0}, "Pd": {"Vzz_1e21_V_per_m2": -15.0, "asymmetry": 0.34, "isotope": "105Pd", "quadrupole_coupling_size_MHz": 240, "highest_NQR_line_MHz": 70.4}, "C1": {"Vzz_1e21_V_per_m2": 0.42, "asymmetry": 0.19}, "C2": {"Vzz_1e21_V_per_m2": -0.67, "asymmetry": 0.47}}}, "ground_state": {"method": "r²SCAN", "program": "our DFT code", "energy_above_hull_meV_per_atom": 2, "magnetic_order": "none"}, "notes_on_the_results": {"notes": ["At Hf4, a coarser mesh of k-points changes the gradient by 6%.", "At Pd, C1 and C2, a coarser mesh of k-points may change the gradient by up to a quarter, or by 0.04 × 10²¹ V/m² where it is small."]}, "run_times": {"this_property": ["Our DFT code, r²SCAN single point with electric field gradients, 2 runs (22 atoms): 60 s (300 k-points) and 78 s (588 k-points) on 16 vCPUs (Intel Xeon)."]}}